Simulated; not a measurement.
{"formula": "BiTeI", "space_group": "P3m1", "property": "the phonon spectrum, its stability, and the vibrational entropy and zero-point energy", "method": {"name": "harmonic phonons, starting from the crystal as relaxed in r²SCAN+rVV10", "program": "dft", "settings": {"functional": "r2SCAN"}, "run_in": "r²SCAN+rVV10", "as_run": ["Harmonic phonons with r²SCAN+rVV10, by frozen waves at 8 distinct wavevectors, interpolated by phonopy from a superlattice that is at least 14 Å across. The LO–TO splitting is from Born charges and ε∞ found by perturbation theory with r²SCAN."], "by_quantity": ["standard entropy: r²SCAN+rVV10, harmonic, at 298 K", "heat capacity: r²SCAN+rVV10, harmonic, at constant volume, at 298 K", "highest phonon at Γ without LO–TO splitting: r²SCAN+rVV10, harmonic"], "in_general": "Force constants come from frozen waves, after relaxing the crystal again if the functional is another, and the LO–TO splitting from Born charges. Anharmonicity is left out, so a structure that heat keeps stable can have imaginary modes. Soft modes depend strongly on the cell, and therefore on the functional. Nine in ten simple crystals' entropies lie within 6% of measured ones (76 tests; CRC Handbook; Robie and Hemingway, 1995). The DFT code gives the forces and Born charges. Our own scripts find the force constants and frequencies at the calculated wavevectors. phonopy interpolates between them, and the scripts sum over its modes.", "caveats": ["It is sometimes given in P3, a subgroup of this structure's P3m1."]}, "notes": ["Harmonic phonons with r²SCAN+rVV10, by frozen waves at 8 distinct wavevectors, interpolated by phonopy from a superlattice that is at least 14 Å across. The LO–TO splitting is from Born charges and ε∞ found by perturbation theory with r²SCAN.", "Dispersion: every mode's frequency in cm⁻¹ along three lines from Γ, in the reciprocal axes of the conventional cell, up to the wave that doubles the primitive cell. A point with * is interpolated. At ζ = 0 the modes have the field of a long wave along that line."], "structure": {"cell": {"a": 4.357, "c": 7.012}, "sites": [["Bi", "1a", 0, 0, 0], ["Te", "1b", "1/3", "2/3", 0.2426], ["I", "1c", "2/3", "1/3", 0.7005]], "relaxed_in": "r²SCAN+rVV10", "starting_structure": "a calculated one from the Materials Project"}, "values": {"has_no_imaginary_phonon_by_r²SCAN+rVV10": true, "lowest_optical_phonon_at_Γ_(negative_if_imaginary)_by_r²SCAN+rVV10_in_cm⁻¹": 61, "highest_phonon_at_Γ_without_the_LO_shift_by_r²SCAN+rVV10_in_cm⁻¹": 153, "lowest_phonon_among_the_waves_that_double_the_cell_(negative_if_imaginary)_by_r²SCAN+rVV10_in_cm⁻¹": 17, "most_imaginary_phonon_(negative_or_0_if_there_is_none)_by_r²SCAN+rVV10_in_cm⁻¹": 0, "top_of_the_phonon_spectrum_by_r²SCAN+rVV10_in_cm⁻¹": 157, "mean_phonon_frequency_by_r²SCAN+rVV10_in_cm⁻¹": 80, "ratio_of_the_lowest_phonon_gap's_upper_edge_to_its_lower_(1_if_there_is_no_gap)_by_r²SCAN+rVV10": 1, "zero-point_energy_by_r²SCAN+rVV10_in_meV_per_atom": 14.9, "vibrational_entropy_at_298_K_by_r²SCAN+rVV10_in_J/(K·mol_of_atoms)": 51.7, "harmonic_heat_capacity_at_298_K_by_r²SCAN+rVV10_in_J/(K·mol_of_atoms)": 24.6}, "notes_on_the_results": {"notes": ["Stability: no mode is imaginary at the wavevectors that were calculated, and the interpolation finds none between them, though it can miss a weak instability to a uniform strain.", "At Γ the optical modes are at 61 (×2), 101, 109 (×2) and 153 cm⁻¹. That is without the field of a longitudinal wave, with which the highest is 156 cm⁻¹. The whole spectrum's top is 157 cm⁻¹.", "On the zone's boundary, where a wave doubles the cell, the lowest mode at each point is 17 cm⁻¹ at A, 36 cm⁻¹ at L and 41 cm⁻¹ at M. The softest has 55% of its kinetic energy on Bi, 26% on Te and 19% on I, and moves the atoms mostly perpendicular to c. Bi moves furthest.", "The spectrum has no gap wider than 6 cm⁻¹.", "The mean frequency is 80 cm⁻¹. By element it is 74 for Bi, 96 for Te and 71 for I. At 298 K the root-mean-square displacement along one axis, averaged over all directions, is 0.133 Å for Bi, 0.131 Å for Te and 0.143 Å for I.", "The zero-point energy is 14.9 meV per atom, and the vibrational free energy, with it, is −82 meV per atom at 298 K, −273 at 600 K and −588 at 1000 K. At 298 K the entropy is 51.7 and the heat capacity at constant volume 24.6 J/(K·mol of atoms), which is 99% of 3R. These leave out anharmonicity and thermal expansion.", "Along (ζ, 0, 0), ζ = 0: 0 (×3), 61, 84, 101, 109, 134, 153; ζ = 1/8*: 13, 17, 31, 62, 82, 99, 108, 133, 148; ζ = 1/4: 27, 31, 51, 64, 78, 96, 106, 126, 140; ζ = 3/8*: 38, 39, 59, 66, 74, 94, 105, 116, 139; ζ = 1/2: 41, 43, 59, 67, 73, 93, 104, 112, 138.", "Along (ζ, ζ, 0), ζ = 0: as above; ζ = 1/6*: 26, 40, 53, 68, 76, 94, 107, 127, 134; ζ = 1/4: 34, 51, 57, 70, 77, 90, 109, 116, 127; ζ = 1/3*: 37, 54, 58, 67, 82, 89, 112, 113, 122; ζ = 1/2: 41, 43, 59, 67, 73, 93, 104, 112, 138.", "Along (0, 0, ζ), ζ = 0: 0 (×3), 61 (×2), 107, 109 (×2), 156; ζ = 1/8*: 7 (×2), 12, 62 (×2), 107, 109 (×2), 156; ζ = 1/4*: 12 (×2), 22, 63 (×2), 105, 110 (×2), 156; ζ = 3/8*: 15 (×2), 29, 64 (×2), 103, 110 (×2), 156; ζ = 1/2: 16 (×2), 31, 65 (×2), 102, 110 (×2), 157."]}, "run_times": {"this_calculation": ["r²SCAN+rVV10 single point, 22 runs: from 39 s (3 atoms, 288 k-points) to 7.2 min (6 atoms, 144 k-points) on 4 vCPUs (Intel Xeon), summing to 68 min.", "r²SCAN+rVV10 single point, 22 runs (12 atoms, 72 k-points): 53 s to 5.2 min each on 16 vCPUs (Intel Xeon), summing to 50 min.", "r²SCAN DFPT permittivity and Born charges with their ground state (3 atoms, 144 k-points, 144-point k-mesh for the field's response in a reduced basis): 2.9 min on 4 vCPUs (Intel Xeon).", "phonopy, phonon spectrum and thermal properties from given force constants (3 atoms): 2 s on 4 vCPUs (Intel Xeon).", "phonopy, phonon dispersion from given force constants (3 atoms): 2 s on 4 vCPUs (Intel Xeon).", "Together these used 18 vCPU-hours."]}}